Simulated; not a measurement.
{"formula": "Ti5Ge3N", "space_group": "P6_3/mcm", "property": "optical response and colour of a metal", "method": {"name": "r²SCAN", "program": "dft", "known_error": "In our tests on 21 metals, its reflectance near 633 nm missed the measured one by 4 percentage points in the median, but by 19 to 28 in copper, TiN and AuAl₂, and in an earlier test by 38 in VN."}, "notes": ["The spectrum is that of independent particles, without local fields or spin–orbit coupling. The free electrons' damping isn't calculated, but taken as 0.1 eV. The transitions between bands are smeared by 0.1 eV, and their lifetimes, which would smooth peaks and dips, are left out.", "A reflectance is a flat surface's at normal incidence, and the colour is that of its mirror reflection in daylight. They and ε are means over polarisations. The film is free-standing and has that mean ε, and the sunlight is AM1.5G. The sphere is far smaller than the wavelength, and a value for a range is a mean over photon energy.", "The lowest plasmon is taken as the first energy at which ε₁ rises through zero with an ε₂ under 2, or under 5 if that zero is sharp. The strongest peak of energy loss can lie far higher. Over 8 eV ε₁ often grazes zero, so the plasmon can be many eV wide, and another zero could have counted. Its energy hasn't been tested against measurement."], "values": {"unscreened_plasma_energy_of_free_electrons_eV": 2.52, "least_unscreened_plasma_energy_over_polarisations_eV": 2.18, "polarisation_of_plasmon_and_onset": "along c", "lowest_plasmon_eV": 17.48, "interband_onset_eV": null, "reflectance_percent": {"450 nm": 46, "550 nm": 48, "633 nm": 50, "650 nm": 50}, "permittivity_at_633_nm": {"ε1": 4.6, "ε2": 19}, "interband_ε2": {"0.5 eV": 43, "0.75 eV": 34, "1 eV": 26, "1.25 eV": 21, "1.5 eV": 27, "2 eV": 19, "3 eV": 17, "5 eV": 12}, "colour_CIELAB": {"L*": 75, "a*": 0, "b*": 1, "C*": 1}, "sunlight_absorbed_by_an_opaque_piece_percent": 48, "daylight_through_a_10_nm_film_percent": 24, "width_of_hyperbolic_range_eV": 0.0, "absorption_of_a_small_sphere_in_water_um2_per_um3": {"400 to 700 nm": 12, "700 to 1350 nm": 5.0}, "mean_interband_ε2_from_800_to_2500_nm": 29}, "structure": {"cell": {"a": 7.497, "c": 5.238}, "sites": [["Ti", "4d", "1/3", "2/3", 0], ["Ti", "6g", 0.226, 0, 0.25], ["Ge", "6g", 0.5931, 0, 0.25], ["N", "2b", 0, 0, 0]], "relaxed_in": "r²SCAN", "starting_structure": "a guess, made by putting other elements into another crystal's structure, and relaxing or resizing it with learned potentials"}, "ground_state": {"method": "r²SCAN", "program": "dft", "energy_above_hull_meV_per_atom": 0, "magnetic_order": "none"}, "notes_on_the_results": {"notes": ["The free electrons' plasma energy is 2.52 eV (2.2 across c and 3.1 along c). The plasmon is given for light polarised along c, where the crystal conducts best. That polarisation's ε₁ first rises through zero at 1.03 eV, but with an ε₂ of 23 that is too damped to count as a plasmon. The lowest zero that is sharp, or has little loss, is the plasmon at 17.48 eV.", "For light polarised along c, the ε₂ of the transitions between bands is already over 1 at 0.3 eV, the lowest energy that is looked at, so no onset is given. A clear window, in which it stays under 1 just above the plasmon, is looked for only where the plasmon lies under 5 eV.", "At 633 nm, depending on the polarisation, it reflects 48% across c and 53% along c, a contrast of 5 points.", "The absorption of a small sphere of it in water has no strong, clear peak between 0.5 and 5 eV, but rises to 39 μm² per μm³ by 5 eV. The sphere's plasmon needs ε₁ near −3.5 and a small ε₂.", "From 0.58 eV to 1.02 eV, ε₁ is negative for one polarisation and positive for another, and that is the widest of several such stretches. But to count as hyperbolic it has to be larger in size than ε₂ in both, and no such range is 0.05 eV wide. Within that stretch it comes nearest at 0.80 eV, where ε is 6.4 + 31i across c and −4.8 + 38i along c."]}, "run_times": {"this_property": ["r²SCAN single point with independent-particle optics (18 atoms, 324 k-points, 129 empty bands): 86 min on 4 vCPUs (AMD EPYC)."]}}